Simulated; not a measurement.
{"formula": "BaGa2Po4", "space_group": "I422", "property": "spin–orbit splittings at the band edges", "method": {"name": "r²SCAN with spin–orbit coupling", "program": "dft", "known_error": "In our tests on 11 semiconductors with no atom heavier than tellurium, r²SCAN's split-off energies were typically 5% under the measured ones (in Carrier and Wei, arXiv:cond-mat/0403409), while its gaps are usually too narrow, and its spin splittings have had only one test against measurement (Sakano et al., arXiv:1205.3005)."}, "notes": ["The bands, and so the gap, were made self-consistent with spin–orbit coupling, with no atom moved.", "The remaining notes are on the crystal's structure and ground state.", "Nearly all the compounds of Po from which the hull is built are copies of like elements' compounds, so a missing competing phase is likelier than usual.", "Without spin–orbit coupling, the gap in r²SCAN+rVV10 of a compound of Pb, Bi or Po can be far wider than the real one, as it is in PbTe and Bi₂Te₃.", "With spin–orbit coupling a gap in r²SCAN+rVV10 is usually too narrow, so it needn't be nearer the real one than the gap without."], "caution": "The crystal's structure or ground state is in some doubt; see the notes after the results.", "values": {"r²SCAN_gap_without_the_coupling_eV": 0.13, "r²SCAN_gap_with_the_coupling_eV": 0.0}, "structure": {"cell": {"a": 8.683, "c": 6.882}, "sites": [["Ba", "2a", 0, 0, 0], ["Ga", "4c", 0, 0.5, 0], ["Po", "8j", 0.1739, 0.6739, 0.25]], "relaxed_in": "r²SCAN+rVV10", "starting_structure": "a calculated one, made by putting other elements into a structure from the Materials Project or the Crystallography Open Database, with its cell estimated from like compounds, by learned potentials and a fit to DFT's volumes"}, "ground_state": {"method": "r²SCAN+rVV10", "program": "dft", "energy_above_hull_meV_per_atom": 6, "magnetic_order": "none"}, "notes_on_the_results": {"notes": ["With the coupling any gap is under 0.05 eV in this functional, so there are no band edges to tell of.", "The remaining notes are on the crystal's structure and ground state.", "The crystal lies 6 meV per atom above another structure of this formula, one built by analogy with a form of BaAl₂Te₄, in space group P4/nbm.", "Spin–orbit coupling takes the ground state's density of states at the Fermi level from 0.00 to 0.05 per eV per atom."]}, "run_times": {"this_property": ["r²SCAN single point, 2 runs (7 atoms): 9 s (32 k-points) and 20 s (192 k-points) on 4 vCPUs (AMD EPYC).", "r²SCAN single point with band energies, 2 runs (7 atoms, 96 k-points): 29 s (bands at 6 k-points) and 40 s (bands at 59 k-points) on 4 vCPUs.", "r²SCAN+SOC single point with band energies (7 atoms, 4×4×4 k-mesh, with a search for the band edges over many further k-points): 3.0 min on 16 vCPUs (Intel Xeon).", "Together these used 54 vCPU-minutes."]}}